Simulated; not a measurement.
{"formula": "GeSb2Te4", "space_group": "R3m", "property": "point defect", "of": {"defect": "Ge on Sb's site", "site": ["Sb", "3a", 0, 0, 0.2422]}, "method": {"name": "r²SCAN+rVV10 supercell at one k-point, searched from several starting structures in PBEsol, corrected for its size, and set against HSE06's band edges", "program": "VASP 6.6.1, with our DFT code for the band edges and the permittivity, and pydefect 0.10.1 for the correction", "known_error": "This sort of defect wasn't checked systematically, but donors' levels deeper than 0.1 eV were 0.4 eV from measured ones on average, and anion vacancies' 0.6 eV; formation energies were 0.5 eV off for Schottky and Frenkel pairs, nearly all in halides, and a like calculation of neutral oxygen vacancies was 0.8 eV off."}, "notes": ["Only the nearest neighbours are listed, so longer bonds may be left out.", "The remaining notes are on the crystal's structure and ground state.", "Without spin–orbit coupling, a narrow gap in r²SCAN+rVV10 of a compound of Sb, Te, Hg or Tl can be too wide as well as too narrow.", "With spin–orbit coupling a gap in r²SCAN+rVV10 is usually too narrow, so it needn't be nearer the real one than the gap without."], "caution": "Some of these results are doubtful; see the notes after them.", "structure": {"cell": {"a": 4.223, "c": 42.779}, "sites": [["Ge", "3a", 0, 0, 0], ["Sb", "3a", 0, 0, 0.2422], ["Sb", "3a", 0, 0, 0.4816], ["Te", "3a", 0, 0, 0.1081], ["Te", "3a", 0, 0, 0.3663], ["Te", "3a", 0, 0, 0.6164], ["Te", "3a", 0, 0, 0.8624]], "relaxed_in": "r²SCAN+rVV10", "starting_structure": "a calculated one from the Materials Project"}, "values": {"host_band_gap_eV": 0.4, "stable_charges": [0, -1], "transition_levels": [{"charges": "0/-1", "above_valence_band_eV": 0.0, "below_conduction_band_eV": 0.4, "kind": "shallow acceptor"}], "formation_energy_with_fermi_level_at_valence_band_top_eV": {"0": -0.27, "-1": -0.27}, "formation_energy_with_fermi_level_in_mid_gap_eV": -0.47, "growth_for_these_energies": {"favours_the_defect": "most", "chemical_potentials_from_elements_at_0_K_eV": {"Ge": 0.0, "Sb": -0.11}, "in_equilibrium_with": ["the phases into which the crystal would decompose, in its place", "elemental Ge", "solid GeSbTe₃ (structure by analogy)", "solid GeSb₆Te₁₀ (structure by analogy)"]}}, "ground_state": {"method": "r²SCAN+rVV10", "program": "our DFT code", "energy_above_hull_meV_per_atom": 17, "magnetic_order": "none"}, "notes_on_the_results": {"notes": ["Its formation energy is below zero at every Fermi level, so either the crystal takes up this defect in bulk, or a competing phase that would limit it isn't listed.", "Charges from +1 to −1 were calculated, in a supercell of 49 atoms whose images lie 11.2 Å apart. There, at one mean-value k-point, away from Γ, VASP relaxed nine defect structures with PBEsol, and then, with r²SCAN+rVV10, the best at each charge that the defect held. A relaxation stops, often at its first step in the second functional, once it is predicted to gain under 4 meV more in the first or 8 meV in the second, and that gain is counted. One that runs out of steps may have up to 50 meV left. The size correction (after Kumagai and Oba) uses a static permittivity of 23 to 141 by axis, from our DFT code's perturbation theory with r²SCAN. That functional gives this crystal a direct gap of only 0.33 eV, so the permittivity is a rough one, from a coarse k-mesh that avoids the points of high symmetry. Of two sites it is on the one that is lowest at a charge of −1, by 0.04 eV in PBEsol. Its other charges were started only there, and on another site its levels may differ.", "Aligned by the mean electrostatic potential, HSE06's valence-band top lies 0.06 eV below r²SCAN+rVV10's, and its conduction-band bottom 0.08 eV above r²SCAN+rVV10's, whose gap is 0.26 eV with the supercell's settings. Spin–orbit coupling is left out, and may narrow that gap by up to a few tenths of an eV. Unless it is said below, a deep level stays put while those edges move, so its depth changes by that edge's shift.", "The level (0/−1) is shallow: no deeper state of its hole was found by a search that began in PBEsol, and a hydrogen-like model with a calculated band mass of 0.25 free-electron masses binds it by under 0.01 eV.", "At a charge of −1, it has 6 Te at 2.87 to 3.09 Å, where Sb had 6 Te at 3.00 to 3.15 Å.", "These energies put the crystal 17 meV per atom above its competing phases of other formulas, which is within the functional's error, so it is taken as level with them, which narrows the chemical potentials' range or fixes them.", "The remaining notes are on the crystal's structure and ground state.", "The crystal's relaxation moved far from the starting structure.", "Another structure of this formula, one from Alexandria in space group R-3m, lies 9 meV per atom below the crystal."]}, "run_times": {"this_property": ["Our DFT code, r²SCAN single point, 2 runs (7 atoms): 5 s (49 k-points) and 11 s (196 k-points) on 4 vCPUs (AMD EPYC).", "Our DFT code, r²SCAN single point with band energies, 7 runs (7 atoms): from 9 s (100 k-points, bands at 4 k-points) to 18 s (121 k-points, bands at 88 k-points) on 4 vCPUs (AMD EPYC), summing to 84 s.", "Our DFT code, HSE06 single point with band energies, 2 runs (7 atoms, 100 k-points): 30 min (bands at 3 k-points) and 34 min (bands at 5 k-points) on 16 vCPUs (AMD EPYC).", "Our DFT code, r²SCAN DFPT permittivity and Born charges with their ground state (7 atoms, 49 k-points): 7.0 min on 4 vCPUs (AMD EPYC).", "Our DFT code, r²SCAN DFPT Γ-point phonons with their ground state (7 atoms, 49 k-points): 7.3 min on 16 vCPUs (AMD EPYC).", "pydefect, finite-size charge corrections, 8 runs: 2 to 3 s each on 4 vCPUs (AMD EPYC), summing to 22 s.", "Its runs, timed or not, include those on the perfect crystal, and any on an element, but not those behind its hull of competing phases."]}}